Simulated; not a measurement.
{"formula": "AgInSe2", "space_group": "R-3m", "property": "surface energy and work function", "of": {"face": "(0 0 0 1)", "termination": "half a plane of Ag, with Se at 1.73 Å beneath it as cut"}, "method": {"name": "r²SCAN on a slab", "program": "dft", "known_error": "In our r²SCAN tests, work functions were 0.2 eV too low on average and up to 0.7 (37 faces of 16 crystals), and five elements' mean surface energies within 21% of measurement; compounds' are untested."}, "notes": ["The surface stress is rough: in our test on one face of a metal, it went from 0.8 to 1.9 N/m with the mesh and the thickness.", "The cut leaves half of one plane on each side, and a face that ends in a whole plane can have very different values.", "The cut breaks 22.0 Ag–Se (2.87 Å) bonds per nm², for the two new faces together.", "The slab is bare and stoichiometric. A learned potential (PET-OMat) chose its cut and starting positions, from which r²SCAN relaxed it. A reconstruction may have been missed, and no other thickness was tried.", "The remaining notes are on the crystal's structure and ground state.", "A real form can lie above another if it is made at high pressure or temperature. DFT can also misrank two forms, as r²SCAN puts rutile above anatase, and hcp Co above bcc.", "r²SCAN puts Cu's and Ag's filled d levels too high, so such a compound's gap is typically 0.6 to 1.1 eV too narrow, and can close."], "values": {"surface_energy_J_per_m2": 0.52, "work_function_eV": 4.33, "tensile_surface_stress_averaged_over_directions_N_per_m": -0.5, "outer_atoms_move_out_from_slab_middle_A": {"Ag": -0.46}}, "structure": {"cell": {"a": 3.964, "c": 19.891}, "sites": [["Ag", "3a", 0, 0, 0], ["In", "3b", 0, 0, 0.5], ["Se", "6c", 0, 0, 0.2464]], "relaxed_in": "r²SCAN", "starting_structure": "a calculated one from the Materials Project", "slab": {"atoms": 16, "thickness_A": 13.3, "surface_cell": {"a": 3.96, "b": 6.87, "gamma": 90.0}}}, "ground_state": {"method": "r²SCAN", "program": "dft", "energy_above_hull_meV_per_atom": 66, "magnetic_order": "none"}, "notes_on_the_results": {"notes": ["The slab has a gap of 0.11 eV, at whose middle the Fermi level is taken.", "Another cut of this face gives 0.53 J/m².", "The remaining notes are on the crystal's structure and ground state.", "The crystal lies 66 meV per atom above another structure of this formula, a measured one (COD 1509409) in space group I-42d."]}, "run_times": {"this_property": ["The learned potential PET-OMat, first guess at the structure, which DFT may not use (4 atoms): 7 s on 4 vCPUs (AMD EPYC).", "The learned potential PET-OMat, screening and relaxations of candidate slabs, 3 runs (at most 112 atoms): from 32 s (1 face) to 4.0 min (13 faces) on 16 vCPUs (AMD EPYC), summing to 5.7 min.", "r²SCAN relaxation in a fixed cell, 4 runs (cell with vacuum): from 22 s (16 atoms, 60 k-points, 5 steps) to 5.7 min (40 atoms, 30 k-points, 8 steps) on 16 vCPUs, summing to 7.4 min.", "r²SCAN single point, 6 runs: from 17 s (8 atoms, 1,120 k-points) to 3.5 min (40 atoms, 56 k-points, cell with vacuum) on 16 vCPUs, summing to 6.5 min.", "r²SCAN single point (4 atoms, 2,254 k-points): 42 s on 4 vCPUs (AMD EPYC 9R45).", "r²SCAN single point with band energies, 3 runs (cell with vacuum): from 30 s (16 atoms, 112 k-points, bands at 26 k-points) to 99 s (40 atoms, 56 k-points, bands at 20 k-points) on 16 vCPUs (AMD EPYC), summing to 3.4 min.", "Together these used 6.2 vCPU-hours.", "These runs were for 4 cuts of its faces together."]}}